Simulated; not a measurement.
{"formula": "NbN0.5S0.5", "space_group": "P-6m2", "property": "random alloy", "of": {"alloy": "NbN1-xSx", "x": 0.5}, "method": {"name": "r²SCAN on a special quasirandom cell of 60 atoms, at 0 K and without the entropy of mixing", "program": "The DFT code, and icet 4.0 for the arrangement", "known_error": "We have no test on such alloys, and in our tests on eight alloys of two metals, the mixing energy missed the measured or fitted one by 17 meV per atom on average, and by 48 in Cu–Au."}, "notes": ["Neither end member was found to have moments, and the cell was calculated without spin.", "The distances are means over each shared site's 6 nearest atoms.", "The formation energy is relative to bcc Nb, N₂ molecules and orthorhombic S₈."], "values": {"mixing_energy_meV_per_atom": 211.1, "interaction_parameter_eV_per_shared_site": 1.688, "formation_energy_eV_per_atom": -0.989, "density_g_per_cm3": 7.24, "volume_Å3_per_atom": 13.3, "volume_above_vegards_law_percent": 1.5, "mean_nearest_neighbour_distances_Å": {"Nb–N": 2.33, "Nb–S": 2.46}}, "structure": {"cell": {"a": 3.153, "c": 3.09}, "sites": [["Nb", "1a", 0, 0, 0], [{"N": 0.5, "S": 0.5}, "1d", "1/3", "2/3", 0.5]], "relaxed_in": "r²SCAN", "starting_structure": "one between the relaxed NbN and NbS, both begun in the structure of NbN, which is a calculated one from the Materials Project"}, "ground_state": {"method": "r²SCAN", "program": "dft", "energy_above_hull_meV_per_atom": 280}, "notes_on_the_results": {"notes": ["Among measured and predicted phases the hull is of Nb3S4 (P6_3/m), NbN (P-62m) and Nb2N (P-31m), and lies 69 meV per atom below the end members in this structure, from which the mixing energy is taken.", "The mixing energy takes the end members on the cell's own k-points, and would be 210.7 meV per atom with them on their usual meshes. In our tests on small cells of metals, the k-points left errors of up to 4 meV per atom in the mixing energy.", "The structure is the supercell's average, in NbN's symmetry, and the atoms lie up to 0.30 Å from its sites. A learned potential took the relaxation's first steps, and DFT finished it."]}, "run_times": {"this_property": ["r²SCAN single point, 4 runs (2 atoms): from 4 s (8×8×8 k-mesh, spin-polarised) to 5 s (2,940 k-points, spin-polarised, light settings) on 4 vCPUs, summing to 18 s.", "r²SCAN relaxation, 2 runs (2 atoms): 5 s (17×17×17 k-mesh, 6 steps) and 10 s (11,132 k-points, 4 steps) on 4 vCPUs (Intel Xeon 6975P-C).", "r²SCAN single point with band energies, 4 runs (2 atoms, 2,366 k-points): from 3 s (bands at 6 k-points) to 12 s (bands at 642 k-points) on 4 vCPUs, summing to 27 s.", "The learned potential PET-MAD, first guess at the structure, which DFT may not use (2 atoms): 12 s on 4 vCPUs (AMD EPYC).", "r²SCAN single point, 13 runs: from 5 s (2 atoms, 7×7×7 k-mesh, spin-polarised) to 49 s (2 atoms, 3,750 k-points) on 4 vCPUs (Intel Xeon), summing to 3.8 min.", "r²SCAN single point (60 atoms, 5×5×5 k-mesh): 6.3 min on 16 vCPUs (Intel Xeon).", "r²SCAN relaxation, 2 runs (2 atoms): 17 s (15×15×15 k-mesh, 6 steps) and 26 s (20×20×20 k-mesh, 4 steps) on 4 vCPUs (Intel Xeon).", "r²SCAN relaxation (60 atoms, 60 k-points, 6 steps): 6.0 min on 16 vCPUs (Intel Xeon).", "r²SCAN single point with band energies (2 atoms, 12×12×12 k-mesh, bands at 492 k-points): 12 s on 4 vCPUs (Intel Xeon).", "The learned potential PET-MAD, relaxations of the shaken end members, with the choice of their supercell (60 atoms): 33 s on 4 vCPUs (AMD EPYC).", "icet and the learned potential PET-MAD, search for a special quasirandom structure, and its relaxation to start DFT from (60 atoms): 28 s on 4 vCPUs (AMD EPYC).", "Together these used 3.7 vCPU-hours.", "Its runs, timed or not, include those on its pure end members."]}}